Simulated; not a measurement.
{"formula": "C9H10Cl2CuN2", "space_group": "P-1", "property": "effective masses", "method": {"name": "r²SCAN+rVV10 without spin–orbit coupling or phonons, as the bare bands' conductivity masses, averaged over each edge's carriers at 300 K", "program": "The DFT code and BoltzTraP2 26.3.1"}, "notes": ["A carrier's mass is the harmonic mean over directions.", "The distance to the next band is the least at one k-point, among the states within 0.1 eV of the edge.", "The moments are held in their order, which a real crystal may have lost at 300 K. Another order, even of nearly the same energy, can halve or double a heavy mass.", "Values are capped at 50 mₑ. A heavier mass is only rough, and the interpolation's noise can make it far too light.", "Coordinates of k are in the reciprocal axes of the conventional cell.", "The remaining notes are on the crystal's structure and ground state.", "r²SCAN binds monovalent Cu in halides too weakly against divalent Cu and the metal, by 0.3 to 0.5 eV for each Cu atom in our tests against measurement. So it makes the real CuCl, CuBr and CuI unstable, and halides with less Cu too stable.", "Without a U, the gap in r²SCAN+rVV10 of a compound with moments on an open d shell can be several times too narrow.", "r²SCAN+rVV10 can choose the wrong magnetic order, or give one to a crystal that really has none."], "caution": "Some of these results are doubtful; see the notes after them.", "structure": {"cell": {"a": 8.037, "b": 8.083, "c": 8.806, "alpha": 103.85, "beta": 101.65, "gamma": 101.06}, "sites": [["N", "2i", 0.0594, 0.2812, 0.0497], ["N", "2i", 0.2593, 0.7295, 0.1022], ["H", "2i", 0.0808, 0.7311, 0.4173], ["H", "2i", 0.1489, 0.3211, 0.8522], ["H", "2i", 0.1607, 0.3416, 0.3769], ["H", "2i", 0.1516, 0.0506, 0.2011], ["H", "2i", 0.3358, 0.359, 0.0956], ["H", "2i", 0.3939, 0.7844, 0.5596], ["H", "2i", 0.3948, 0.4206, 0.3912], ["H", "2i", 0.3878, 0.1207, 0.2113], ["H", "2i", 0.3793, 0.1974, 0.6004], ["H", "2i", 0.4803, 0.2388, 0.8969], ["Cu", "2i", 0.1646, 0.7423, 0.8817], ["C", "2i", 0.0391, 0.296, 0.9053], ["C", "2i", 0.137, 0.7214, 0.1876], ["C", "2i", 0.1813, 0.7379, 0.3519], ["C", "2i", 0.2316, 0.2991, 0.142], ["C", "2i", 0.2691, 0.3318, 0.3225], ["C", "2i", 0.2653, 0.1556, 0.218], ["C", "2i", 0.3575, 0.7693, 0.4309], ["C", "2i", 0.4275, 0.756, 0.1772], ["C", "2i", 0.4822, 0.7787, 0.3429], ["Cl", "2i", 0.1595, 0.9384, 0.745], ["Cl", "2i", 0.3123, 0.5743, 0.7546]], "relaxed_in": "r²SCAN+rVV10", "starting_structure": "a measured one from the Crystallography Open Database"}, "values": {"electron_mass_mₑ": "over 50", "electron_masses_by_direction_mₑ": {"at 19° from [01−1]": 41, "at 16° from [011]": "over 50", "at 9° from the normal to the bc plane": "over 50"}, "electron_density_of_states_mass_mₑ": 17, "effective_density_of_conduction_states_at_300_K_per_cm3": 1.8e+21, "conduction_bottom_at": "zone-boundary point k = (0, 0.5, −0.5)", "distance_to_the_next_conduction_band_of_its_spin_eV": 0.99, "hole_mass_mₑ": 33, "hole_masses_by_direction_mₑ": {"at 9° from b": 19, "at 26° from [10−1]": 35, "at 13° from the normal to the bc plane": "over 50"}, "hole_density_of_states_mass_mₑ": 15, "effective_density_of_valence_states_at_300_K_per_cm3": 1.4e+21, "valence_top_at": "Γ", "distance_to_the_next_valence_band_of_its_spin_eV": 0.03}, "ground_state": {"method": "r²SCAN+rVV10", "program": "dft", "energy_above_hull_meV_per_atom": 282, "magnetic_order": "antiferromagnetic"}, "notes_on_the_results": {"notes": ["Electrons, whose edge lies at the zone-boundary point k = (0, 0.5, −0.5): 41.3 mₑ at 19° from [01−1], 71 at 16° from [011] and 170 at 9° from the normal to the bc plane, with a harmonic mean of 68. Their density-of-states mass, with all bands and valleys, is 17.3 mₑ. At the edge's own wavevector, the next band of its spin lies 1.14 eV higher. Among the states within 0.1 eV of the edge, that vertical distance falls to about 0.99 eV.", "Holes, whose edge lies at Γ: 19.1 mₑ at 9° from b, 34.7 at 26° from [10−1] and 95 at 13° from the normal to the bc plane, with a harmonic mean of 32.7. Their density-of-states mass, with all bands and valleys, is 14.8 mₑ. At the edge's own wavevector, the next band of its spin lies 0.18 eV lower. Among the states within 0.1 eV of the edge, that vertical distance falls to about 0.03 eV.", "HSE06 puts the valence top at zone-boundary point k = (0, 0, 0.5), so the holes' masses may differ from these.", "The gap of these bands, 1.36 eV, is well under HSE06's, 3.08, but HSE06 can overstate the gaps of such compounds, so either may be the nearer.", "The remaining notes are on the crystal's structure and ground state.", "Its volume ends 10% smaller and its cell's b ends 7% shorter than in the measured structure from which it began. The calculation leaves out thermal and zero-point expansion."], "on_the_method": {"known_error": "We have no test on magnets or on crystals of molecules or on bands as narrow as its electrons' and holes', whose masses depend strongly on the functional, and whose real carriers often hop as small polarons."}}, "run_times": {"this_property": ["r²SCAN+rVV10 single point with band energies, 5 runs (48 atoms, 96 k-points, spin-polarised): from 71 s (bands at 1 k-point) to 3.9 min (bands at 320 k-points) on 16 vCPUs (AMD EPYC), summing to 12 min.", "BoltzTraP2, band interpolation and Boltzmann transport (48 atoms, 14 bands, 95 irreducible k-points): 4 s on 4 vCPUs (AMD EPYC).", "Together these used 3.3 vCPU-hours."]}}